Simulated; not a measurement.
{"formula": "Tl2PaPuSe4", "space_group": "P2/m", "property": "relaxed structure and formation energy", "method": {"name": "r²SCAN+rVV10", "program": "dft", "known_error": "On compounds of Pa to Cm in our tests, with or without rVV10, it missed over 50 measured formation enthalpies by 0.07 to 0.08 eV per atom and 147 volumes by 2.2% on average."}, "notes": ["A learned potential took the relaxation's first steps, and DFT finished it. No distortion of lower symmetry was looked for, except any that an order of spins or orbitals brings, so the crystal may be unstable against one.", "The values with spin–orbit coupling rest on a further run, with no atom moved and the spins started along c. All the others leave it out. With Pa to Cm we haven't tested the coupling's effect on the formation energy against measurement, and it can differ much between functionals and between programs.", "The hull is built from a list of measured and predicted phases of these elements, in the same method. Most of those were relaxed by a learned potential and then loosely by DFT, which in a few left the potential's cell as it was.", "In our tests the cohesive energies of Th to Cm missed by up to 1 eV per atom.", "Without spin–orbit coupling, which lowers free atoms of Tl, Pb, Bi and Po, the cohesive energy is too high.", "The density takes Pu's mass number as 244.", "The states at the Fermi level are averaged over about 0.1 eV.", "A label such as Tl1 counts that element's sites, in the structure's order.", "Our list of phases has no other structure of this formula, so none was compared.", "Few compounds of Pa have been made, so a missing competing phase is likelier than usual.", "A partly filled 5f shell has several states in r²SCAN, and a calculation can end in one that is up to 0.1 eV per atom above the lowest, with another gap and another ranking of the magnetic orders.", "The moments on protactinium and plutonium are the spins alone, without the orbital moment, which opposes the spin and is usually as large or larger. The real moments on protactinium and plutonium, and their order, may be quite different, or they may vanish. With five 5f electrons plutonium's real moment is about 1 μB at most, and with six it is zero, so a larger spin here doesn't mean a larger real moment.", "Protactinium and plutonium have no stable isotopes, so this crystal is radioactive.", "r²SCAN puts the filled 5f levels of protactinium and plutonium too high and the empty ones too low, which can close a gap.", "r²SCAN+rVV10 can give a metal moments that are too large, or that the real one lacks, and can choose the wrong order."], "caution": "Some of these results are doubtful; see the notes after them.", "values": {"formation_energy_eV_per_atom": -1.273, "energy_above_hull_meV_per_atom": 53, "cohesive_energy_eV_per_atom": 4.53, "band_gap_eV": 0.0, "states_at_fermi_level_per_eV_per_atom": 0.34, "unenhanced_sommerfeld_coefficient_mJ_per_K2_per_mol_of_atoms": 0.79, "density_g_per_cm3": 8.42, "volume_Å3_per_atom": 29.57, "magnetic_order": "antiferromagnetic", "kind_of_order_is_decided_in_this_method": false, "net_moment_μB_per_formula_unit": 0.0, "formation_energy_with_spin_orbit_eV_per_atom": -1.222, "band_gap_with_spin_orbit_eV": 0.0, "states_at_fermi_level_with_spin_orbit_per_eV_per_atom": 0.39, "dimensions_of_bonding": 3, "is_polar": false, "nearest_neighbours_Å": {"Pa–Se": 2.88, "Pu–Se": 2.95, "Tl–Se": 3.27}, "neighbours": {"Tl1": "6 Se (2 at 3.27 and 4 at 3.28 Å) [TlSe₆ octahedron, angles 78 to 102°]", "Tl2": "6 Se (4 at 3.33 and 2 at 3.34 Å) [TlSe₆ octahedron, angles 78 to 102°]", "Pa": "6 Se (2 at 2.88 and 4 at 2.90 Å) [PaSe₆ octahedron]", "Pu": "6 Se (4 at 2.95 and 2 at 2.96 Å) [PuSe₆ octahedron]", "Se1": "2 Pa at 2.90 Å, 1 Pu at 2.96 Å and 3 Tl (1 at 3.27 and 2 at 3.33 Å)", "Se2": "1 Pa at 2.88 Å, 2 Pu at 2.95 Å and 3 Tl (2 at 3.28 and 1 at 3.34 Å)"}, "lowest_mixture_of_other_formulas": [{"formula": "PaPu2Se5", "space_group": "Pnma", "share_of_atoms": 0.5, "formation_energy_eV_per_atom": -1.841, "structure_is_by_analogy": true}, {"formula": "Tl2PaSe3", "space_group": "Fddd", "share_of_atoms": 0.375, "formation_energy_eV_per_atom": -1.08, "structure_is_from": "Alexandria"}, {"formula": "Tl", "share_of_atoms": 0.125}], "energy_above_that_mixture_meV_per_atom": 53}, "structure": {"cell": {"a": 7.272, "b": 4.184, "c": 8.139, "beta": 107.18}, "sites": [["Tl", "1a", 0, 0, 0], ["Tl", "1e", 0.5, 0.5, 0], ["Pa", "1f", 0, 0.5, 0.5], ["Pu", "1g", 0.5, 0, 0.5], ["Se", "2m", 0.2302, 0, 0.7101], ["Se", "2n", 0.2552, 0.5, 0.2886]], "relaxed_in": "r²SCAN+rVV10", "before_relaxation": {"source": "a calculated one from the Alexandria database", "space_group": "P2/m", "cell": {"a": 7.315, "b": 4.203, "c": 8.192, "beta": 107.06}, "sites": [["Tl", "1a", 0, 0, 0], ["Tl", "1e", 0.5, 0.5, 0], ["Pa", "1f", 0, 0.5, 0.5], ["Pu", "1g", 0.5, 0, 0.5], ["Se", "2m", 0.2285, 0, 0.7051], ["Se", "2n", 0.2565, 0.5, 0.2958]]}}, "notes_on_the_results": {"notes": ["Through its 6 Se, Tl1 shares edges with 6 Tl, 4 Pa and 2 Pu, and corners with 6 Pu. Through its 6 Se, Tl2 shares edges with 6 Tl, 2 Pa and 4 Pu, and corners with 6 Pa. Through its 6 Se, Pa shares edges with 6 Tl, 2 Pa and 4 Pu, and corners with 6 Tl. Through its 6 Se, Pu shares edges with 6 Tl, 4 Pa and 2 Pu, and corners with 6 Tl.", "The formation energy is relative to hcp Tl, tetragonal Pa, distorted δ-Pu (not its usual form, antiferromagnetic in r²SCAN+rVV10, unlike the real metal) and trigonal Se.", "The magnetic order is undecided, since the lowest states are too close to rank with confidence."]}, "run_times": {"relaxation_and_ground_state": ["The learned potential PET-OMat, first guess at the structure, which DFT may not use (8 atoms): 8 s on 4 vCPUs (AMD EPYC).", "r²SCAN+rVV10 single point (8 atoms, 36 k-points, spin-polarised): 3.1 min on 4 vCPUs (Intel Xeon).", "r²SCAN+rVV10 single point, 18 runs (spin-polarised, light settings): from 26 s (8 atoms, 240 k-points) to 9.1 min (16 atoms, 105 k-points) on 16 vCPUs, summing to 36 min.", "r²SCAN+rVV10 relaxation, 4 runs (spin-polarised): from 4.3 min (8 atoms, 384 k-points, 3 steps) to 8.7 min (16 atoms, 180 k-points, 2 steps) on 16 vCPUs (Intel Xeon), summing to 23 min.", "r²SCAN+rVV10 single point with band energies (16 atoms, 180 k-points, bands at 162 k-points, spin-polarised): 9.8 min on 16 vCPUs (Intel Xeon).", "r²SCAN+rVV10 single point with density of states (16 atoms, 40 k-points, 320-point k-mesh for the density of states, spin-polarised): 3.0 min on 16 vCPUs (Intel Xeon).", "r²SCAN+rVV10+SOC single point with density of states (16 atoms, 40 k-points, 320-point k-mesh for the density of states): 36 min on 16 vCPUs (Intel Xeon).", "Together these used 29 vCPU-hours."]}}